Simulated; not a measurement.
{"formula": "Pt4Cd3Al", "space_group": "P4/mmm", "property": "electric field gradients and quadrupole couplings", "method": {"name": "r²SCAN", "program": "dft", "known_error": "These runs use's own PAW data, which differ from the ground state's."}, "notes": ["The gradients are for atoms at rest. Vzz is the tensor's principal value of largest size. A coupling is the size of eQVzz/h, for the isotope's tabulated quadrupole moment Q (Stone, IAEA, INDC(NDS)-0833, 2021). A site's number counts its element's sites in the structure's order.", "Spin–orbit coupling is left out, which can move the gradients at and beside Pt. In our tests it moved some heavy elements' by next to nothing, and Bi's in Bi₂Se₃ by over half."], "values": {"sites": {"Pt1": {"Vzz_1e21_V_per_m2": 17.5, "asymmetry": 0.0, "Vzz_axis": "along c"}, "Pt2": {"Vzz_1e21_V_per_m2": 8.18, "asymmetry": 0.0, "Vzz_axis": "along c"}, "Cd1": {"Vzz_1e21_V_per_m2": -5.73, "asymmetry": 0.0}, "Cd2": {"Vzz_1e21_V_per_m2": -5.28, "asymmetry": 0.0}, "Al": {"Vzz_1e21_V_per_m2": -0.48, "asymmetry": 0.0, "isotope": "27Al", "quadrupole_coupling_size_MHz": 1.71, "highest_NQR_line_MHz": 0.512}}}, "structure": {"cell": {"a": 2.938, "c": 15.133}, "sites": [["Pt", "2g", 0, 0, 0.1295], ["Pt", "2g", 0, 0, 0.3969], ["Cd", "1c", 0.5, 0.5, 0], ["Cd", "2h", 0.5, 0.5, 0.2581], ["Al", "1d", 0.5, 0.5, 0.5]], "relaxed_in": "r²SCAN", "starting_structure": "a calculated one from the Alexandria database"}, "ground_state": {"method": "r²SCAN", "program": "dft", "energy_above_hull_meV_per_atom": 0, "magnetic_order": "none"}, "notes_on_the_results": {"notes": ["By Löwdin's projections in the DFT code, Pt1's d orbitals hold 9.35 electrons, and dxy + dx²−y² − (dxz + dyz)/2 − dz² is −0.06, with z along the axis of Vzz; Pt2's d orbitals hold 9.18 electrons, and dxy + dx²−y² − (dxz + dyz)/2 − dz² is −0.08, with z along the axis of Vzz. These counts move charge from anions to cations, so they compare only between sites with like neighbours, and to about 0.03 electron. A positive imbalance makes Vzz more positive, but uneven p orbitals, which aren't counted, often outweigh it.", "The gradient at Pt1 and Pt2 is what is left of large parts that cancel.", "At Cd1, Cd2 and Al, a coarser mesh of k-points may change the gradient by up to a quarter, or by 0.04 × 10²¹ V/m² where it is small.", "We haven't compared a gradient at Pt1 and Pt2 with measurement, so the known error doesn't cover it."]}, "run_times": {"this_property": ["r²SCAN single point with electric field gradients (8 atoms, 3,136 k-points): 50 s on 4 vCPUs (Intel Xeon).", "r²SCAN single point with electric field gradients on a coarser k-mesh as a check (8 atoms, 1,350 k-points): 68 s on 4 vCPUs (Intel Xeon).", "r²SCAN single point (8 atoms, 676 k-points): 40 s on 4 vCPUs (Intel Xeon).", "Together these used 11 vCPU-minutes."]}}